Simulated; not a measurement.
{"formula": "Ba2LaTaO6", "space_group": "C2/m", "property": "phonon spectrum", "method": {"name": "harmonic phonons by finite displacements in r²SCAN", "program": "Our DFT code for the forces and phonopy 4.13 for the interpolation, with our own scripts for the force constants and sums", "known_error": "In our tests of r²SCAN, 11 of 136 crystals with a measured structure had an imaginary mode, and in 7 crystals whose lowest mode was at 20i to 73i cm⁻¹, VASP's lay within 9 cm⁻¹ of it."}, "notes": ["The LO–TO splitting is from Born charges and ε∞ found by perturbation theory in our DFT code with r²SCAN.", "The zone's boundary is listed only where a wave doubles the cell.", "A negative frequency is an imaginary one.", "Wavevectors q are in the reciprocal axes of the conventional cell.", "The values leave out spin–orbit coupling.", "The remaining notes are on the crystal's structure and ground state.", "In a wide-gap oxide of Ti, V, Nb, Ta, Mo or W, the gap in r²SCAN is typically 0 to 15% below the measured edge of absorption, by our tests."], "caution": "Some of these results are doubtful; see the notes after them.", "structure": {"cell": {"a": 10.533, "b": 6.094, "c": 6.169, "beta": 125.14}, "sites": [["Ba", "4i", 0.2479, 0, 0.7412], ["La", "2a", 0, 0, 0], ["Ta", "2d", 0, 0.5, 0.5], ["O", "4i", 0.2738, 0, 0.2023], ["O", "8j", 0.0394, 0.269, 0.3145]], "relaxed_in": "r²SCAN", "starting_structure": "a calculated one from the Materials Project"}, "values": {"has_imaginary_modes": null, "highest_frequency_cm-1": 785, "optical_frequencies_at_gamma_cm-1": [62, 65, 86, 98, 104, 105, 109, 119, 148, 149, 164, 172, 201, 202, 241, 242, 250, 268, 362, 367, 384, 465, 469, 484, 526, 530, 784], "frequencies_at_zone_boundary_cm-1": {"q = (1, 0, 0)": [-10, 53, 62, 81, 88, 89, 94, 99, 110, 114, 145, 150, 158, 177, 191, 207, 223, 238, 282, 309, 332, 360, 390, 415, 454, 464, 484, 533, 668, 769], "q = (0, 0, 1/2)": [46, 57, 59, 71, 78, 82, 87, 103, 128, 130, 148, 151, 166, 172, 172, 189, 224, 258, 264, 264, 342, 353, 394, 412, 486, 489, 517, 519, 685, 764], "q = (1/2, 1/2, 0)": [46, 65, 70, 74, 81, 88, 104, 115, 132, 135, 146, 152, 166, 172, 194, 207, 226, 235, 271, 291, 344, 364, 372, 396, 481, 493, 513, 525, 686, 762], "q = (1, 0, 1/2)": [49, 61, 67, 71, 73, 79, 83, 112, 121, 136, 151, 158, 166, 169, 169, 195, 229, 241, 261, 275, 349, 358, 399, 406, 486, 486, 517, 517, 687, 763], "q = (1/2, 1/2, 1/2)": [59, 62, 73, 79, 81, 86, 89, 101, 102, 130, 149, 155, 170, 178, 189, 192, 217, 241, 287, 292, 336, 347, 392, 412, 463, 465, 471, 533, 676, 766]}, "dispersion_cm-1": {"(ζ, 0, 0)": {"ζ = 0": [0, 0, 0, 62, 65, 86, 98, 105, 109, 115, 119, 149, 164, 172, 195, 201, 202, 241, 242, 268, 362, 364, 367, 384, 469, 483, 526, 530, 647, 784], "ζ = 1/2*": [-29, 53, 67, 83, 86, 87, 97, 102, 111, 116, 132, 156, 160, 177, 187, 200, 222, 236, 260, 288, 350, 370, 378, 395, 476, 491, 505, 543, 669, 783], "ζ = 7/12*": [-29, 58, 65, 83, 86, 90, 102, 104, 113, 113, 137, 146, 161, 178, 189, 200, 227, 234, 266, 294, 346, 367, 381, 400, 475, 490, 496, 542, 671, 780], "ζ = 1": [-10, 53, 62, 81, 88, 89, 94, 99, 110, 114, 145, 150, 158, 177, 191, 207, 223, 238, 282, 309, 332, 360, 390, 415, 454, 464, 484, 533, 668, 769]}, "(0, ζ, 0)": {"ζ = 0": [0, 0, 0, 62, 65, 98, 104, 105, 109, 112, 119, 148, 164, 167, 185, 201, 217, 241, 250, 268, 347, 362, 367, 384, 465, 484, 526, 530, 653, 784], "ζ = 1/2*": [47, 57, 71, 74, 87, 92, 99, 112, 121, 124, 140, 162, 165, 171, 189, 214, 223, 239, 272, 287, 326, 368, 384, 392, 460, 484, 503, 517, 676, 758], "ζ = 1": [-10, 53, 62, 81, 88, 89, 94, 99, 110, 114, 145, 150, 158, 177, 191, 207, 223, 238, 282, 309, 332, 360, 390, 415, 454, 464, 484, 533, 668, 769]}, "(0, 0, ζ)": {"ζ = 0": [0, 0, 0, 62, 65, 86, 98, 105, 106, 109, 122, 149, 151, 172, 201, 201, 202, 242, 246, 261, 362, 367, 375, 384, 469, 474, 526, 530, 656, 784], "ζ = 1/4*": [26, 43, 68, 76, 82, 88, 96, 97, 109, 109, 115, 157, 158, 175, 176, 207, 220, 244, 250, 260, 354, 361, 385, 399, 474, 478, 526, 527, 666, 778], "ζ = 1/2": [46, 57, 59, 71, 78, 82, 87, 103, 128, 130, 148, 151, 166, 172, 172, 189, 224, 258, 264, 264, 342, 353, 394, 412, 486, 489, 517, 519, 685, 764]}}, "density_of_states": {"bin_width_cm-1": 40, "percent_of_modes": [1, 14, 14, 11, 11, 6, 6, 3, 5, 5, 2, 5, 5, 3, 0, 0, 2, 1, 0, 3], "percent_imaginary": 0.1}, "mean_frequency_cm-1": null, "zero_point_energy_meV_per_atom": null, "vibrational_entropy_J_per_K_mol_atoms": null, "isochoric_heat_capacity_J_per_K_mol_atoms": null}, "ground_state": {"method": "r²SCAN", "program": "our DFT code", "energy_above_hull_meV_per_atom": 0, "magnetic_order": "none"}, "notes_on_the_results": {"notes": ["The force constants are from frozen waves at 6 distinct wavevectors, on a superlattice that is at least 12 Å across. One more wave was calculated, where the interpolation was imaginary. One further wave was calculated apart, and the interpolation doesn't use it.", "It isn't settled whether any mode is imaginary. The lowest calculated mode is 10i cm⁻¹ at q = (2/3, 0, 0). That mode's stiffness is within the calculation's noise of zero. It has 54% of its kinetic energy on Ba and 40% on O, and moves the atoms mostly along b. O moves furthest.", "The optical frequencies at Γ are without the shift of the longitudinal modes, which takes none above the highest.", "The sums over the modes don't count as values, since they need every mode to be real, which is in doubt. With every imaginary mode, which is 0.1% of all, taken as a real one of the same size, the sums over the zone give a mean frequency of 260 cm⁻¹, a zero-point energy of 48.4 meV per atom, and at 298 K an entropy of 28.4 and a heat capacity of 21.2 J/(K·mol of atoms). The lowest gap in the spectrum runs from 415 to 454 cm⁻¹.", "The dispersion's lines are in the reciprocal axes of the conventional cell, and run from Γ up to the wave that doubles the primitive cell. A point with * is interpolated, which is least sure for the lowest branches, and can make a real mode imaginary. At ζ = 0 the longitudinal modes have their shift for that direction. A mode with * that lies below the lowest calculated one may be the interpolation's own error. Here the interpolation may well make the lowest modes too soft."]}, "run_times": {"this_property": ["Our DFT code, r²SCAN single point, 87 runs: from 10 s (10 atoms, 75 k-points) to 39 s (20 atoms, 32 k-points) on 4 vCPUs (AMD EPYC), summing to 35 min.", "Our DFT code, r²SCAN single point, 29 runs: from 12 s (30 atoms, 25 k-points) to 47 s (80 atoms, 12 k-points) on 16 vCPUs (AMD EPYC), summing to 11 min.", "Our DFT code, r²SCAN DFPT permittivity and Born charges with their ground state (10 atoms, 60 k-points, further k-points of its own for the field's response): 12 s on 16 vCPUs (AMD EPYC).", "phonopy, phonon spectrum and thermal properties from given force constants (10 atoms): 5 s on 4 vCPUs (AMD EPYC).", "phonopy, phonon density of states from given force constants (10 atoms): 3 s on 4 vCPUs (AMD EPYC).", "phonopy, phonon dispersion from given force constants (10 atoms): 1 s on 4 vCPUs (AMD EPYC).", "Together these used 5.4 vCPU-hours."]}}